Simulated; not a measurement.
{"formula": "MgZrIr2", "space_group": "P4/mmm", "property": "optical response and colour of a metal", "method": {"name": "r²SCAN", "program": "dft", "known_error": "In our tests on 21 metals, its reflectance near 633 nm missed the measured one by 4 percentage points in the median, but by 19 to 28 in copper, TiN and AuAl₂, and in an earlier test by 38 in VN."}, "notes": ["The spectrum is that of independent particles, without local fields or spin–orbit coupling. The free electrons' damping isn't calculated, but taken as 0.1 eV. The transitions between bands are smeared by 0.1 eV, and their lifetimes, which would smooth peaks and dips, are left out.", "A reflectance is a flat surface's at normal incidence, and the colour is that of its mirror reflection in daylight. They and ε are means over polarisations. The film is free-standing and has that mean ε, and the sunlight is AM1.5G. The sphere is far smaller than the wavelength, and a value for a range is a mean over photon energy. The dip is the lowest clear local minimum from 390 to 750 nm, and its place is only rough.", "The lowest plasmon is taken as the first energy at which ε₁ rises through zero with an ε₂ under 2, or under 5 if that zero is sharp. The strongest peak of energy loss can lie far higher. Over 8 eV ε₁ often grazes zero, so the plasmon can be many eV wide, and another zero could have counted. Its energy hasn't been tested against measurement."], "values": {"unscreened_plasma_energy_of_free_electrons_eV": 3.36, "least_unscreened_plasma_energy_over_polarisations_eV": 1.83, "polarisation_of_plasmon_and_onset": "across c", "lowest_plasmon_eV": 15.29, "interband_onset_eV": null, "reflectance_percent": {"450 nm": 44, "550 nm": 55, "633 nm": 61, "650 nm": 61}, "permittivity_at_633_nm": {"ε1": -4.6, "ε2": 25}, "dip_in_reflectance": {"wavelength_nm": 410, "reflectance_percent": 39}, "interband_ε2": {"0.5 eV": 58, "0.75 eV": 38, "1 eV": 31, "1.25 eV": 28, "1.5 eV": 31, "2 eV": 23, "3 eV": 11, "5 eV": 14}, "plasmonic_quality_−ε1/ε2_at_633_nm": 0.19, "colour_CIELAB": {"L*": 79, "a*": 1, "b*": 11, "C*": 11}, "sunlight_absorbed_by_an_opaque_piece_percent": 43, "daylight_through_a_10_nm_film_percent": 24, "width_of_hyperbolic_range_eV": 0.0, "absorption_of_a_small_sphere_in_water_um2_per_um3": {"400 to 700 nm": 16, "700 to 1350 nm": 4.3}, "mean_interband_ε2_from_800_to_2500_nm": 35}, "structure": {"cell": {"a": 3.248, "c": 6.203}, "sites": [["Mg", "1a", 0, 0, 0], ["Zr", "1b", 0, 0, 0.5], ["Ir", "2h", 0.5, 0.5, 0.2475]], "relaxed_in": "r²SCAN", "starting_structure": "a calculated one from the Open Quantum Materials Database"}, "ground_state": {"method": "r²SCAN", "program": "dft", "energy_above_hull_meV_per_atom": 42, "magnetic_order": "none"}, "notes_on_the_results": {"notes": ["The free electrons' plasma energy is 3.36 eV (3.9 across c and 1.8 along c). The plasmon is given for light polarised across c, where the crystal conducts best. That polarisation's ε₁ first rises through zero at 1.29 eV, but with an ε₂ of 24 that is too damped to count as a plasmon. The lowest zero that is sharp, or has little loss, is the plasmon at 15.29 eV.", "Up to 8 eV, the mean ε₂ of the transitions between bands has a local peak of 15 at 3.6 eV. For light polarised across c, the ε₂ of the transitions between bands is already over 1 at 0.3 eV, the lowest energy that is looked at, so no onset is given. A clear window, in which it stays under 1 just above the plasmon, is looked for only where the plasmon lies under 5 eV.", "At 633 nm, depending on the polarisation, it reflects 59% across c and 63% along c, a contrast of 4 points.", "Between 0.5 and 5 eV, a small sphere of it in water absorbs with its most prominent peak at 2.83 eV, where its cross-section for each volume is 22 μm² per μm³ and ε is 1.5 + 11i for the polarisation that absorbs most. By 5 eV that cross-section has risen further, to 38. The sphere's plasmon needs ε₁ near −3.5 and a small ε₂.", "From 0.3 eV, the lowest energy that is looked at, to 1.29 eV, ε₁ is negative for one polarisation and positive for another, and that is the widest of several such stretches. But to count as hyperbolic it has to be larger in size than ε₂ in both, and no such range is 0.05 eV wide. Within that stretch it comes nearest at 0.37 eV, where ε is −106 + 135i across c and 24 + 30i along c.", "The remaining notes are on the crystal's structure and ground state.", "The crystal lies 42 meV per atom above another structure of this formula, one from the Materials Project in space group Fm-3m."]}, "run_times": {"this_property": ["r²SCAN single point with independent-particle optics (4 atoms, 968 k-points, 484-point k-mesh for the optics, 65 bands, k·p interpolation between the k-points): 37 s on 4 vCPUs (Intel Xeon)."]}}